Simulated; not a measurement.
{"formula": "C5H9NO2", "space_group": "P2_12_12_1", "property": "orbital make-up of the electronic states", "method": {"name": "r²SCAN+rVV10, with Löwdin's projections of the states", "program": "our DFT code", "known_error": "In our tests on 61 crystals, our DFT code and VASP agreed within 0.05 eV on a centre and 1 point on a share nine times in ten, but another choice of orbitals often changes a share by 10 to 60% of itself, and typically moves a centre by 0.1 eV, or by 0.3 for an early metal's d and 0.7 for a metal's p."}, "notes": ["Our DFT code projects the states on free atoms' orbitals, made orthogonal by Löwdin's method, and our own script averages over energy, so counts and shares are approximate.", "A shell's centre is the mean energy of the middle 80% of its filled states, over all its element's atoms, and its marks are the means around their 10% and 90% points. Its count includes its share of the bonds, so a formally empty shell has one too.", "What a shell has below the lowest energy that is counted, as in the 2s bands of N, O and F, is left out, so its count can be short.", "Energies are from the valence-band top, and states are counted down to −12 eV. A shell may have gaps between its marks, so its centre is a mean and needn't be a level. Weight in a distant band can pull a mark far out, and the centre too.", "The shares of the highest filled and the lowest empty state are means over any states that are degenerate with them. Those within 0.3 eV can differ, since a flatter band nearby can outweigh that state.", "The rest of the states lies in shells that aren't named, such as most elements' outer s, or in no orbital, as between the atoms.", "The remaining notes are on the crystal's structure and ground state.", "In a crystal of molecules, the gap in r²SCAN+rVV10 was typically 35 to 45% narrower than by G₀W₀ in our tests."], "structure": {"cell": {"a": 5.252, "b": 8.796, "c": 11.253}, "sites": [["C", "4a", 0.1225, 0.014, 0.2799], ["C", "4a", 0.1449, 0.5582, 0.983], ["C", "4a", 0.1584, 0.5473, 0.1943], ["C", "4a", 0.2055, 0.5849, 0.5146], ["C", "4a", 0.1857, 0.6591, 0.0915], ["H", "4a", -0.0063, 0.0756, 1.0123], ["H", "4a", 0.0564, 0.0313, 0.5294], ["H", "4a", 0.0524, 0.7531, 0.0997], ["H", "4a", 0.0196, 0.5976, 0.6784], ["H", "4a", 0.1213, 0.2948, 0.5931], ["H", "4a", 0.2012, 0.3093, 0.1779], ["H", "4a", 0.2171, 0.3105, 0.9778], ["H", "4a", 0.2437, 0.4116, 0.7731], ["H", "4a", 0.2121, 0.6105, 0.901], ["O", "4a", 0.2072, 0.8867, 0.313], ["O", "4a", 0.2511, 0.8824, 0.7315], ["N", "4a", 0.2105, 0.592, 0.6486]], "relaxed_in": "r²SCAN+rVV10", "starting_structure": "a measured one from the Crystallography Open Database"}, "values": {"filled_shells": {"C 2p": {"electrons_per_atom": 2.7, "centre_eV": -4.8, "lower_mark_eV": -9.0, "upper_mark_eV": -2.5}, "H 1s": {"electrons_per_atom": 0.7, "centre_eV": -5.42, "lower_mark_eV": -9.8, "upper_mark_eV": -2.6}, "O 2p": {"electrons_per_atom": 4.7, "centre_eV": -2.39, "lower_mark_eV": -6.3, "upper_mark_eV": -0.1}, "N 2p": {"electrons_per_atom": 3.6, "centre_eV": -6.47, "lower_mark_eV": -9.4, "upper_mark_eV": -3.1}}, "shares_within_0.3_eV_of_the_valence_band_top_percent": {"O 2p": 84, "C 2p": 8, "N 2p": 4, "H 1s": 2, "the rest": 3}, "shares_within_0.3_eV_of_the_conduction_band_bottom_percent": {"C 2p": 44, "O 2p": 27, "H 1s": 14, "the rest": 15}, "shares_of_the_highest_filled_state_percent": {"O 2p": 85, "C 2p": 7, "N 2p": 4, "H 1s": 1, "the rest": 2}, "shares_of_the_lowest_empty_state_percent": {"C 2p": 44, "O 2p": 26, "H 1s": 17, "N 2p": 1, "the rest": 14}}, "ground_state": {"method": "r²SCAN+rVV10", "program": "our DFT code", "energy_above_hull_meV_per_atom": 113, "magnetic_order": "none"}, "run_times": {"this_property": ["Our DFT code, r²SCAN+rVV10 single point with density of states (68 atoms, 45 k-points, 385-point k-mesh for the density of states): 80 s on 16 vCPUs (AMD EPYC)."]}}